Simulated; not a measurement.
{"property": "charge levels of a point defect", "host": "bulk 2H-MoS₂", "formula": "MoS2", "space_group": "P6_3/mmc", "defect": "C on a site of S", "symbol": "C_S", "method": "The defects' values and the gaps are calculated by DFT, and not measured. The main ones are the hybrid HSE06's, with r²SCAN's beside them where those were obtained. The program is the DFT code, a plane-wave PAW code, at 420 eV, with one mean-value k-point in each supercell. In every functional the cell is held at the measured lattice, and the host's sites and the distances between them are r²SCAN's. At each charge r²SCAN relaxed many starts in the small cell (sites, bonds made or broken, spins and random moves), and the best of those in the main cell. HSE06 then relaxed the best few at the charges that might be stable, with further starts where a carrier might settle on one atom. Charged cells have Kumagai and Oba's correction (Phys. Rev. B 89, 195205), by our own code, with the static permittivity. Band edges are the perfect crystal's in the same functional, a hybrid's from a coarse mesh plus r²SCAN's change to a fine one, and they aren't shifted to the measured gap. As a check of the size, r²SCAN's lowest structures were relaxed again in the large cell. There is no spin–orbit coupling, dispersion term or vibrational energy. Each run's spin is collinear and fixed. Open shells with no net spin were tried only on dangling bonds in a covalent crystal, or where some moments had turned over by themselves. Holes on separate anions were mostly tried only with parallel spins, so their net spin is undecided.", "known_error": "Against 60 measured levels of pairs, most of them in Si and none a deep one in an oxide, this method's HSE06 missed by 0.09 eV on average and by at most 0.42, so close levels or spins may be in the wrong order, and 14 of the 60 came out metastable or at or beyond a band's edge. Against 18 measured binding energies HSE06 missed by 0.21 eV on average and by at most 0.74, nearly always binding too strongly. Other functionals' values weren't checked against measurements. Levels in wide-gap oxides and nitrides are probably less sure, since they move with the share of exact exchange. The large cell moved about 95% of r²SCAN's levels and bindings by 0.09 eV or less, though it tends to move a layered host's further. Searching 61 defects again, with three times the random moves, found a lower state in HSE06 for 5 of them, by 0.2 to 0.5 eV, and at 7 of 183 stable charges.", "definitions": "Each charge has the lowest sites, shape and spin that were found for it, so a level may join states on unlike sites. Levels are thermodynamic. Stable charges, structures and unlabelled values are HSE06's. A level at or just beyond an edge is of a localised state, and may lie inside the real gap, above all where HSE06's is too narrow. Another functional's values are for the same charges, from its own valence band, and may lie outside its own gap. They're left out where no such state was obtained in it, or its lowest isn't counted. A state isn't counted if a carrier has over 30% of its weight spread on the far half of the atoms, so shallow, hydrogen-like levels are missing, and such a donor or acceptor shows as charged across the gap. Nor is one in which the host breaks down at an extreme charge, by joining its anions with more holes than the parts bring or by further atoms leaving their sites, though most that have a milder charge's shape do count, as do most pairs with v_O at +2. Such states weren't searched in full. A state's energy is its cell's less the perfect cell's, with its electrons exchanged at the valence band's top and no reservoir for its atoms. Its nearest atoms are in Å from its middle. An atom's moment is the spin in its share of the cell, which can be a neighbour's dangling bond's. A small v is a vacancy.", "notes_with_values_in_HSE06_unless_they_name_another_method": [], "band_gap_eV": {"HSE06": 1.44, "r2SCAN": 1.0}, "stable_charges_in_HSE06": [0, -1, -2], "charge_transition_levels": [{"transition": "(0/-1)", "above_valence_band_eV": {"HSE06": 0.63, "r2SCAN": 0.38, "r2SCAN_in_the_large_cell": 0.37}, "below_conduction_band_in_HSE06_eV": 0.8}, {"transition": "(-1/-2)", "above_valence_band_eV": {"HSE06": 1.41, "r2SCAN": 1.06, "r2SCAN_in_the_large_cell": 1.03}, "below_conduction_band_in_HSE06_eV": 0.03}], "states": [{"method": "HSE06", "charge": 0, "stable_for_fermi_levels_eV": [0.0, 0.63], "net_spin_μB": 0, "structure": "One C lies 0.75 Å from a 3-fold site of S, with 3 Mo at 2.01 Å and 1 S at 2.44 Å.", "energy_eV": {"HSE06": 655.491}, "of_which_Kumagai_Oba_correction_eV": 0, "nearest_atoms": ["C 0.00 0.00 0.00", "Mo -1.58 -0.91 -0.85", "Mo 1.58 -0.91 -0.85", "Mo 0.00 1.82 -0.85", "S 0.00 0.00 -2.44", "S 1.56 -2.72 0.72", "S 1.57 2.71 0.72", "S 3.14 0.01 0.72", "S -3.14 0.01 0.72", "S -1.57 2.71 0.72", "S -1.56 -2.72 0.72"]}, {"method": "HSE06", "charge": -1, "stable_for_fermi_levels_eV": [0.63, 1.41], "net_spin_μB": 1, "structure": "One C lies 0.58 Å from a 3-fold site of S, with 3 Mo at 2.04 Å and 1 S at 2.64 Å. Its largest moments, in μB, are 0.54 on C.", "energy_eV": {"HSE06": 656.124}, "of_which_Kumagai_Oba_correction_eV": 0.189, "nearest_atoms": ["C 0.00 0.00 0.00", "Mo 1.53 -0.88 -1.01", "Mo 0.00 1.77 -1.01", "Mo -1.54 -0.88 -1.01", "S 0.00 0.00 -2.64", "S 1.56 -2.70 0.56", "S 1.56 2.70 0.56", "S -1.56 -2.70 0.56", "S -1.56 2.71 0.56", "S 3.12 0.00 0.56", "S -3.13 0.00 0.56"]}, {"method": "HSE06", "charge": -2, "stable_for_fermi_levels_eV": [1.41, 1.44], "net_spin_μB": 0, "structure": "One C lies 0.52 Å from a 3-fold site of S, with 3 Mo at 2.01 to 2.02 Å.", "energy_eV": {"HSE06": 657.534}, "of_which_Kumagai_Oba_correction_eV": 0.631, "nearest_atoms": ["C 0.00 0.00 0.00", "Mo 1.49 -0.86 -1.04", "Mo 0.00 1.72 -1.05", "Mo -1.49 -0.86 -1.05", "S 0.00 0.00 -2.73", "S -1.55 2.71 0.51", "S 1.55 2.71 0.51", "S -1.57 -2.70 0.51", "S 1.57 -2.70 0.51", "S -3.13 -0.01 0.51", "S 3.13 -0.01 0.51"]}], "search": {"charges_tried": [-4, -3, -2, -1, 0, 1, 2], "r2SCAN_relaxations_in_the_small_cell": 254, "r2SCAN_relaxations_in_the_main_cell": 10, "HSE06_relaxations": 5}, "host_crystal": {"lattice": "measured (Physical Review B 65, 0921051, 2002), with the atoms relaxed in r²SCAN", "primitive_cell_Å": ["3.1690 0.0000 0.0000", "-1.5845 2.7444 0.0000", "0.0000 0.0000 12.3240"], "atoms_Å": ["Mo 0.0000 1.8296 3.0810", "Mo 1.5845 0.9148 9.2430", "S 0.0000 1.8296 7.6898", "S 1.5845 0.9148 4.6342", "S 1.5845 0.9148 1.5278", "S 0.0000 1.8296 10.7962"], "static_permittivity_in_r2SCAN_xx_yy_zz": [14.9, 14.9, 6.0], "supercells": {"small": {"atoms": 72, "nearest_image_Å": 11}, "main": {"atoms": 120, "nearest_image_Å": 12.7, "matrix": [[4, 0, 0], [0, -1, -1], [3, 5, 0]], "k_point": [0.23, 0.27, 0.25]}, "large": {"atoms": 240, "nearest_image_Å": 17.6}}}, "run_times": ["search of many r²SCAN relaxations, four at a time, in the small cell, 7 runs (72 atoms): 438 to 1,670 s each on 16 vCPUs (AMD EPYC).", "r²SCAN relaxation, in the main cell, 11 runs: 55 to 126 s each on 8 vCPUs (AMD EPYC).", "HSE06 band edges, in the primitive cell (6 atoms): 14 s on 32 vCPUs (AMD EPYC).", "r²SCAN band edges, in the primitive cell, 2 runs (6 atoms): 10 s each on 32 vCPUs (AMD EPYC).", "HSE06 relaxation, in the main cell, 6 runs: 6 to 12 s each on one H100.", "r²SCAN relaxation, in the large cell: 50 s on 32 vCPUs (AMD EPYC).", "r²SCAN relaxation, in the large cell, 3 runs: 6 to 8 s each on one H100."]}